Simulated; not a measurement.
{"formula": "Cu2InAlSeS3", "space_group": "P1", "property": "quasiparticle band gap", "method": {"name": "G₀W₀ from r²SCAN with the DFT code's correction for the incomplete basis, without phonons or spin–orbit coupling, but for the values that name the coupling", "program": "The DFT code, with the basis correction from", "known_error": "In our tests on 40 compounds of Cu, G₀W₀ from r²SCAN with the basis correction and the self-energy's diagonal alone missed 26 measured band gaps by 0.3 eV on average (by 14% in the median) and by 0.8 at worst, and was too wide in 6 and too narrow in 20. It lay from 0.19 eV below to 0.78 eV above the 14 measured optical gaps, which excitons can lower, and differed from them by 7% in the median. Spin–orbit coupling was included in those tests."}, "notes": ["For the gap with spin–orbit coupling, each band edge is moved as the coupling moves it in r²SCAN."], "structure": {"cell": {"a": 5.475, "b": 5.48, "c": 6.693, "alpha": 113.85, "beta": 114.16, "gamma": 90.2}, "sites": [["Cu", "1a", 0, 0, 0], ["Cu", "1a", 0.2052, 0.7333, 0.4714], ["In", "1a", 0.7319, 0.26, 0.4843], ["Al", "1a", 0.4743, 0.516, 0.9921], ["Se", "1a", 0.5916, 0.1204, 0.7517], ["S", "1a", 0.1283, 0.6495, 0.753], ["S", "1a", 0.3371, 0.392, 0.2228], ["S", "1a", 0.8527, 0.8568, 0.2224]], "relaxed_in": "r²SCAN", "starting_structure": "a calculated one from the Open Quantum Materials Database"}, "values": {"band_gap_eV": 1.87, "gap_type": "direct", "valence_top_at": "Γ", "conduction_bottom_at": "Γ", "least_direct_gap_eV": 1.87, "numerical_error_eV": 0.25, "quasiparticle_weight_at_valence_top": 0.71, "quasiparticle_weight_at_conduction_bottom": 0.79, "gap_between_the_same_states_in_r²SCAN_eV": 1.03, "gap_between_the_same_states_with_bare_exchange_eV": 10.1, "band_gap_with_spin_orbit_eV": 1.87, "least_direct_gap_with_spin_orbit_eV": 1.87}, "ground_state": {"method": "r²SCAN", "program": "dft", "energy_above_hull_meV_per_atom": 25, "band_gap_eV": 1.03, "magnetic_order": "none"}, "notes_on_the_results": {"notes": ["On 96 k-points, with the screening and the empty bands cut off at 100 eV, G₀W₀'s gap is an unconverged 1.42 eV between the final edge states. Extrapolating the mesh, from 36 and 96 points, changes that by +0.02 eV. The DFT code's own correction for the incomplete basis, taken from two further runs on that finer mesh, one without it and one with it and with the program's own choice of bands and screening cutoff, changes it by +0.44 eV. The numerical error is about ±0.25 eV, mostly from the basis. The basis's share of that error isn't measured for this crystal, but is taken as 40% of the correction, and at least 0.25 eV.", "The compact d levels of Cu converge very slowly with the basis in GW, so where they form a band edge, the gap rests on the DFT code's correction for that basis, and may be off by a few tenths of an eV.", "Spin–orbit coupling changes r²SCAN's gap by under 0.02 eV.", "As is usual, this G₀W₀ takes only the self-energy's diagonal, and linearises the quasiparticle equation. The weights Z are from the runs without the basis correction.", "The DFT code gives the quasiparticle levels and their correction for the basis, and our own scripts extrapolate them in k-points and interpolate them onto a denser mesh of k-points."]}, "run_times": {"this_property": ["G₀W₀@r²SCAN quasiparticle energies with their ground state (8 atoms, 12 k-points, 417 bands, 100 eV screening cutoff): 23 s on 4 vCPUs (AMD EPYC).", "G₀W₀@r²SCAN quasiparticle energies with their ground state (8 atoms, 36 k-points, 417 bands, 100 eV screening cutoff): 24 s on 16 vCPUs (AMD EPYC).", "G₀W₀@r²SCAN quasiparticle energies with their ground state (8 atoms, 96 k-points, 417 bands, 100 eV screening cutoff): 65 s on 60 vCPUs (Intel Xeon).", "r²SCAN single point with band energies, 2 runs (8 atoms, 72 k-points): 14 s (bands at 23 k-points) and 23 s (bands at 37 k-points) on 4 vCPUs (AMD EPYC).", "G₀W₀@r²SCAN quasiparticle energies without the basis correction, with their ground state (8 atoms, 96 k-points, 417 bands, 100 eV screening cutoff): 18 min on 4 vCPUs (Intel Xeon).", "G₀W₀@r²SCAN quasiparticle energies with the basis correction, with their ground state (8 atoms, 96 k-points, 263 bands, 100 eV screening cutoff): 17 min on 4 vCPUs (Intel Xeon).", "r²SCAN+SOC single point with band energies (8 atoms, 72 k-points, with a search for the band edges over many further k-points): 16 s on 16 vCPUs (AMD EPYC).", "Together these used 3.7 vCPU-hours."]}}